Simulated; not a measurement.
{"formula": "NaScSi2O6", "space_group": "C2/c", "property": "band gap under pressure", "method": {"name": "r²SCAN, from cells of slightly less and more volume with the shape and atoms relaxed, at 0 K", "program": "dft", "known_error": "In our tests of r²SCAN on nine mostly stiff crystals without moments, the gap's dE/d ln V was on average 1.0 eV from the measured one and its dE/dP 7 meV per GPa, though a soft crystal's error per GPa can be many times that."}, "notes": ["The remaining notes are on the crystal's structure and ground state.", "The gap in r²SCAN is typically 20 to 30% too narrow, by our tests."], "values": {"gap_slope_with_pressure_meV_per_GPa": 33.8, "gap_slope_with_log_volume_eV": -3.71, "least_direct_gap_slope_with_log_volume_eV": -3.68, "hydrostatic_bulk_modulus_GPa": 110}, "structure": {"cell": {"a": 9.862, "b": 9.043, "c": 5.357, "beta": 107.41}, "sites": [["Na", "4e", 0, 0.1985, 0.25], ["Sc", "4e", 0, 0.6041, 0.25], ["Si", "8f", 0.2088, 0.0872, 0.7541], ["O", "8f", 0.1186, 0.4206, 0.1467], ["O", "8f", 0.1403, 0.2482, 0.6918], ["O", "8f", 0.1496, 0.0068, 0.9777]], "relaxed_in": "r²SCAN", "starting_structure": "a measured one from the Crystallography Open Database"}, "ground_state": {"method": "r²SCAN", "program": "dft", "energy_above_hull_meV_per_atom": 0, "band_gap_eV": 5.64, "magnetic_order": "none"}, "notes_on_the_results": {"notes": ["With 2% less and more volume (steps of 0.02 in ln V), and the shape and atoms relaxed, the pressure changes by +2.26 and −2.14 GPa, which is a bulk modulus of 110 GPa. Each 1% of volume changes a by 0.38%, b by 0.36% and c by 0.33%, and the angles too.", "The r²SCAN gap changes by +75 meV when squeezed and by −73 meV when stretched, so dE/d ln V is −3.71 eV and dE/dP is 33.8 meV per GPa.", "The least direct gap changes by +73 meV when squeezed and by −74 meV when stretched, so its dE/d ln V is −3.68 eV and its dE/dP is 33.5 meV per GPa."]}, "run_times": {"this_property": ["r²SCAN relaxation in a fixed cell, 9 runs (20 atoms, 168 k-points): from 9 s (2 steps) to 24 s (4 steps) on 16 vCPUs, summing to 2.3 min.", "r²SCAN single point with band energies, 3 runs (20 atoms, 45 k-points, bands at 61 k-points): 6 to 9 s each on 16 vCPUs (AMD EPYC), summing to 23 s.", "Together these used 43 vCPU-minutes."]}}